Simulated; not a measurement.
{"formula": "CaZrTeO6", "space_group": "P-31c", "property": "band gap", "method": {"name": "HSE06, without phonons or spin–orbit coupling, but for the values that name the coupling", "program": "dft"}, "notes": ["The change that spin–orbit coupling makes to the gap is from HSE06 made self-consistent with it.", "The remaining notes are on the crystal's structure and ground state.", "The crystal lies 43 meV per atom above another structure of this formula, one from our own calculations in space group Pna2_1."], "values": {"band_gap_eV": 4.97, "gap_type": "indirect", "valence_top_at": "M", "conduction_bottom_at": "Γ", "least_direct_gap_eV": 5.02, "least_direct_gap_at": "Γ", "band_gap_with_spin_orbit_eV": 4.98, "least_direct_gap_with_spin_orbit_eV": 5.01}, "structure": {"cell": {"a": 5.378, "c": 9.818}, "sites": [["Ca", "2b", 0, 0, 0], ["Zr", "2c", "1/3", "2/3", 0.25], ["Te", "2d", "2/3", "1/3", 0.25], ["O", "12i", 0.0247, 0.3799, 0.6407]], "relaxed_in": "r²SCAN", "starting_structure": "a calculated one from the Alexandria database"}, "ground_state": {"method": "r²SCAN", "program": "dft", "energy_above_hull_meV_per_atom": 43, "band_gap_eV": 3.83, "band_gap_with_spin_orbit_eV": 3.84, "magnetic_order": "none"}, "notes_on_the_results": {"on_the_method": {"known_error": "In our tests on crystals other than halides to which it gave 4 to 6 eV, HSE06 missed 14 measured band gaps by 0.4 eV on average, nearly always too narrow, and 28 edges of absorption by as much, either way."}}, "run_times": {"this_property": ["HSE06 single point with band energies, 2 runs (18 atoms): 13 s (18 k-points, bands at 1 k-point) and 28 s (32 k-points, bands at 2 k-points) on 16 vCPUs (AMD EPYC).", "HSE06+SOC single point with band energies (18 atoms, 18 k-points, bands at 1 k-point): 93 s on 16 vCPUs (AMD EPYC).", "Together these used 36 vCPU-minutes."]}}